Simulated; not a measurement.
{"formula": "AgZn", "space_group": "Cmcm", "property": "Bader charges", "method": {"name": "r²SCAN, with Bader's analysis of the density", "program": "our DFT code", "known_error": "In our tests on over 100 crystals, our DFT code's and VASP's mean charges of an element differed by 0.01 e in the median, and by about 0.3 e at most, in perchlorates, where our DFT code's match a calculation with all the electrons."}, "notes": ["A Bader charge is not an oxidation state: in a salt it's usually smaller, and in an alloy it also counts how the atoms share the space.", "Our own script averages the atoms' charges, and gives any maximum of the density on a bond between two like atoms of a non-metal or metalloid to those atoms.", "Electrons between the atoms, as in an electride, count as an atom's unless the density has a maximum there."], "values": {"mean_charges_e": {"Ag": -0.19, "Zn": 0.19}, "mean_basin_volumes_Å3": {"Ag": 17.6, "Zn": 13.6}}, "structure": {"cell": {"a": 2.836, "b": 10.332, "c": 4.264}, "sites": [["Ag", "4c", 0, 0.1703, 0.25], ["Zn", "4c", 0, 0.4306, 0.25]], "relaxed_in": "r²SCAN", "starting_structure": "a calculated one from the Alexandria database"}, "ground_state": {"method": "r²SCAN", "program": "our DFT code", "energy_above_hull_meV_per_atom": 13, "magnetic_order": "none"}, "notes_on_the_results": {"notes": ["The remaining notes are on the crystal's structure and ground state.", "The crystal's relaxation began in space group P2_1/m with 4 atoms in the primitive cell, and ended within 0.03 Å of the higher symmetry of space group Cmcm."]}, "run_times": {"this_property": ["Our DFT code, r²SCAN single point with Bader charges (4 atoms, 3,420 k-points): 16 s on 16 vCPUs (AMD EPYC)."]}}